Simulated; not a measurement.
{"formula": "K2La2USe6", "space_group": "C2/m", "property": "Bader charges", "method": {"name": "r²SCAN+rVV10, with Bader's analysis of the density", "program": "our DFT code", "known_error": "In our tests on over 100 crystals, our DFT code's and VASP's mean charges of an element differed by 0.01 e in the median, and by about 0.3 e at most, in perchlorates, where our DFT code's match a calculation with all the electrons."}, "notes": ["A Bader charge is not an oxidation state: in a salt it's usually smaller, and in an alloy it also counts how the atoms share the space.", "Our own script averages the atoms' charges, and gives any maximum of the density on a bond between two like atoms of a non-metal or metalloid to those atoms.", "The values leave out spin–orbit coupling.", "The remaining notes are on the crystal's structure and ground state.", "A partly filled 5f shell has several states in r²SCAN, and a calculation can end in one that is up to 0.1 eV per atom above the lowest, with another gap and another ranking of the magnetic orders.", "The ground state's moments on uranium are the spins alone, without the orbital moments that spin–orbit coupling brings. The real moments on uranium, and their order, may be quite different, or they may vanish.", "r²SCAN puts the filled 5f levels of uranium too high and the empty ones too low, so the real gap may be much wider than r²SCAN's.", "With spin–orbit coupling a gap in r²SCAN+rVV10 is usually too narrow, so it needn't be nearer the real one than the gap without.", "r²SCAN+rVV10 can choose the wrong magnetic order, or give one to a crystal that really has none."], "caution": "The crystal's structure or ground state is in some doubt; see the notes after the results.", "structure": {"cell": {"a": 7.546, "b": 12.969, "c": 7.988, "beta": 108.56}, "sites": [["K", "4g", 0, 0.1705, 0], ["La", "4h", 0, 0.3341, 0.5], ["U", "2c", 0, 0, 0.5], ["Se", "4i", 0.2437, 0, 0.2925], ["Se", "8j", 0.2287, 0.1603, 0.708]], "relaxed_in": "r²SCAN+rVV10", "starting_structure": "a calculated one from the Alexandria database"}, "values": {"mean_charges_e": {"K": 0.82, "La": 1.85, "U": 2.01, "Se": -1.22}, "mean_basin_volumes_Å3": {"K": 22.5, "La": 22.3, "U": 21.1, "Se": 41.6}}, "ground_state": {"method": "r²SCAN+rVV10", "program": "our DFT code", "energy_above_hull_meV_per_atom": 49, "magnetic_order": "antiferromagnetic", "kind_of_order_is_decided_in_this_method": false}, "notes_on_the_results": {"notes": ["The basins leave out 3% of the cell, where the density is under 0.001 electrons per bohr³.", "The remaining notes are on the crystal's structure and ground state.", "The magnetic order is undecided, since the lowest states are too close to rank with confidence.", "The gap depends on the order: in r²SCAN+rVV10 and on the same k-points, another state, with a net moment of 2.0 μB per formula unit, has a gap that is 0.09 eV narrower.", "In its magnetic order, a distortion strains the crystal by up to 0.2%, which is averaged out in the structure that is given.", "The ground state's band edges weren't searched for again with spin–orbit coupling, so its gap with that may be too wide."]}, "run_times": {"this_property": ["Our DFT code, r²SCAN+rVV10 single point with Bader charges (22 atoms, 64 k-points, spin-polarised): 7.7 min on 16 vCPUs (Intel Xeon)."]}}